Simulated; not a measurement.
{"formula": "Zn2(O2)F4", "space_group": "C2/m", "property": "effective masses", "method": {"name": "r²SCAN+rVV10 without spin–orbit coupling or phonons, as the bare bands' conductivity masses, averaged over each edge's carriers at 300 K", "program": "The DFT code and BoltzTraP2 26.3.1"}, "notes": ["The layers lie in the ab plane.", "A carrier's mass is the harmonic mean over directions.", "The distance to the next band is the least at one k-point, among the states within 0.1 eV of the edge.", "The masses are averaged over magnetic domains.", "The moments are held in their order, which a real crystal may have lost at 300 K. Another order, even of nearly the same energy, can halve or double a heavy mass.", "Values are capped at 50 mₑ. A heavier mass is only rough, and the interpolation's noise can make it far too light.", "The remaining notes are on the crystal's structure and ground state.", "Where the moments lie on non-metals, the gap in r²SCAN+rVV10 can be far narrower than a hybrid functional's.", "r²SCAN+rVV10 can choose the wrong magnetic order, or give one to a crystal that really has none."], "caution": "Some of these results are doubtful; see the notes after them.", "values": {"electron_mass_mₑ": 6.3, "electron_masses_by_direction_mₑ": {"along a": 3.0, "along b": 6.8, "normal to the ab plane": "over 50"}, "electron_mass_within_layers_mₑ": 4.2, "electron_density_of_states_mass_mₑ": 7.1, "effective_density_of_conduction_states_at_300_K_per_cm3": 4.7e+20, "distance_to_the_next_conduction_band_of_its_spin_eV": 0.3, "hole_mass_mₑ": 10, "hole_masses_by_direction_mₑ": {"along a": 4.6, "along b": 14, "normal to the ab plane": "over 50"}, "hole_mass_within_layers_mₑ": 6.8, "hole_density_of_states_mass_mₑ": 13, "effective_density_of_valence_states_at_300_K_per_cm3": 1.2e+21, "distance_to_the_next_valence_band_of_its_spin_eV": 0.16}, "structure": {"cell": {"a": 5.417, "b": 3.12, "c": 12.042, "beta": 98.16}, "sites": [["Zn", "4i", 0.2203, 0, 0.1689], ["O", "4i", 0.0345, 0, 0.5496], ["F", "4i", 0.1381, 0, 0.9108], ["F", "4i", 0.421, 0, 0.7506]], "relaxed_in": "r²SCAN+rVV10", "starting_structure": "a calculated one from the Alexandria database"}, "ground_state": {"method": "r²SCAN+rVV10", "program": "dft", "energy_above_hull_meV_per_atom": 71, "magnetic_order": "antiferromagnetic"}, "notes_on_the_results": {"notes": ["Electrons: 3.01 mₑ along a, 6.85 along b and over 100000 normal to the ab plane, with a harmonic mean of 6.28. Within the layers the mass runs from 3.01 mₑ along a to 6.85 along b, with a harmonic mean of 4.19. Their density-of-states mass, with all bands and valleys, is 7.08 mₑ. At the edge's own wavevector, the next band of its spin lies 0.41 eV higher. Among the states within 0.1 eV of the edge, that vertical distance falls to about 0.30 eV.", "Holes: 4.57 mₑ along a, 13.6 along b and 87000 normal to the ab plane, with a harmonic mean of 10.2. Within the layers the mass runs from 4.57 mₑ along a to 13.6 along b, with a harmonic mean of 6.83. Their density-of-states mass, with all bands and valleys, is 12.8 mₑ. At the edge's own wavevector, the next band of its spin lies 0.27 eV lower. Among the states within 0.1 eV of the edge, that vertical distance falls to about 0.16 eV.", "The gap of these bands, 2.72 eV, is well under HSE06's, 4.61, so their edges may be other states than the real ones, or have other shapes.", "The magnetic cell is twice as large as the crystal's primitive cell. That folds the bands, so the next band can be the same one, brought from another wavevector.", "The remaining notes are on the crystal's structure and ground state.", "In its magnetic order, a distortion strains the crystal by up to 0.7% and shifts atoms by up to 0.05 Å, which is averaged out in the structure that is given."], "on_the_method": {"known_error": "We have no test on magnets or on bands as narrow as its electrons' and holes', whose masses depend strongly on the functional, and whose real carriers often hop as small polarons."}}, "run_times": {"this_property": ["r²SCAN+rVV10 single point with band energies, 5 runs (16 atoms, 216 k-points, spin-polarised): from 14 s (bands at 2 k-points) to 30 s (bands at 320 k-points) on 16 vCPUs (AMD EPYC), summing to 1.9 min.", "BoltzTraP2, band interpolation and Boltzmann transport (16 atoms, 8 bands, 385 irreducible k-points): 5 s on 4 vCPUs (AMD EPYC).", "Together these used 31 vCPU-minutes."]}}